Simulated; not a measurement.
{"material": "amorphous B₅₄C₄₆ at 1.868 g/cm³", "family": "covalent amorphous films", "design": {"base": "B", "second": "C", "second_percent": 46, "third": null, "third_percent": 0, "fourth": null, "fourth_percent": 0, "packing": 65}, "nominal_atomic_percent": {"B": 54.0, "C": 46.0}, "method": "One cell of this glass, which learned potentials quenched from the melt and DFT then relaxed. One cell's values scatter about the glass's. Springs hindered gas molecules from forming while it was hot, and where there is Si they also hinder any O from bonding to C or H. The density is an input. So fast a quench leaves far more dangling bonds than a real film has, and the composition may really crystallise or unmix. VASP then calculated the cells in r²SCAN+rVV10 at one k-point, without spin. A cell counts as relaxed if no force is over 0.15 eV/Å. A learned potential proposes how the ions follow a strain or a field, and directions in which it slides are pinned. That can leave one cell's modulus a fifth too high. The moduli are Voigt's averages, an upper bound. Neighbours are counted within 0.4 Å of the sum of their covalent radii but not across four-membered rings, and their means are over the atoms other than hydrogen. The mean bond length averages each kind of bond's median, and leaves out bonds to hydrogen. The formation energy is from the elements' crystals and molecules, whose runs had their own cutoff and k-meshes, with no correction. The electrons' responses are plain r²SCAN's. The spectrum is of independent electrons on a finer mesh, with the empty bands raised by HSE06's shift. The index is at 633 nm, from ε∞ in a finite field, with that spectrum's dispersion. A defect's absorption can pull a cell's index below √ε∞.", "check_against_measurements": {"summary": "Against measurements on deposited films, at their measured densities, this method's mean error, and its root-mean-square error in a change, were: Young's modulus 15% high and 31% (9 cases, and 4 with no value); index 31% high and 76% (10 cases, and 7 with no value); dielectric constant κ 4% low and 23% (13 cases, and 1 with no value). Over amorphous materials of all sorts, they were 1% high and 2% for 50 bond lengths, and 1% high and 13% for 53 coordination numbers. The index did no better than predicting no change. No formation energy or thermal conductivity was compared.", "properties": {"Young's modulus": {"bar": "missed, with an error in a change of 31%, against a bar of 22% and 143% for predicting no change", "least_change_taken_as_resolved": "37%"}, "dielectric constant κ": {"bar": "missed, with an error in a change of 23%, against a bar of 15% and 40% for predicting no change", "least_change_taken_as_resolved": "27%"}, "mean bond length": {"bar": "missed, with an error in a change of 2.7% among films, against a bar of 2% and 22% for predicting no change", "least_change_taken_as_resolved": "4%"}, "mean coordination number": {"bar": "missed, with an error in a change of 13% (15% among films), against a bar of 10% and 69% for predicting no change", "least_change_taken_as_resolved": "17%"}}, "failed": {"refractive index": "an error in a change of 76%, against a bar of 3.5% and 18% for predicting no change"}}, "atoms_in_the_cell": {"B": 54, "C": 46}, "density_g_per_cm3": 1.868, "youngs_modulus_gpa": 195.192, "mean_coordination": 3.62, "mean_bond_length_angstrom": 1.618, "formation_energy_ev_per_atom": 0.387, "pressure_gpa": -6.244, "bulk_modulus_gpa": 131.596, "shear_modulus_gpa": 77.903, "electronic_dielectric_constant": 9.943, "hse06_gap_between_levels_at_gamma_ev": 0.963, "failures": [], "structure_from_the_learned_potential": {"cubic_cell_side_angstrom": 10.033, "positions_angstrom": {"B": [[6.533, 7.753, 2.32], [4.286, 6.064, 4.022], [3.242, 9.23, 7.194], [7.63, 8.639, 6.644], [5.344, 9.384, 5.745], [6.896, 7.365, 4.162], [8.343, 7.155, 4.859], [4.96, 3.191, 7.769], [3.054, 6.819, 6.173], [7.721, 2.057, 3.157], [9.301, 5.013, 6.018], [9.037, 4.66, 9.482], [7.832, 1.553, 0.501], [0.499, 2.612, 6.106], [7.534, 3.764, 7.556], [10.016, 9.061, 4.054], [2.828, 3.815, 3.45], [2.59, 7.043, 8.734], [2.712, 5.905, 1.833], [7.103, 6.039, 6.913], [0.409, 6.065, 7.884], [7.739, 5.706, 1.119], [1.503, 9.944, 8.138], [0.293, 5.91, 2.205], [1.076, 1.869, 4.072], [9.146, 3.422, 1.261], [6.752, 3.689, 9.772], [0.691, 3.866, 1.885], [0.381, 4.083, 3.972], [0.203, 2.32, 8.821], [3.758, 9.307, 9.627], [9.017, 9.928, 8.452], [5.58, 7.69, 5.402], [6.723, 1.278, 7.087], [4.685, 7.717, 2.208], [4.06, 0.824, 7.559], [0.534, 6.394, 6.177], [1.897, 5.551, 4.312], [8.647, 7.364, 8.862], [4.696, 5.31, 6.557], [9.981, 7.922, 5.306], [5.542, 1.34, 9.37], [8.696, 2.348, 5.59], [5.598, 6.72, 3.306], [7.278, 0.113, 4.77], [2.538, 4.944, 7.153], [9.414, 0.855, 2.424], [6.356, 9.06, 3.702], [9.529, 1.863, 7.206], [3.234, 3.058, 5.606], [6.05, 1.616, 1.64], [2.839, 0.928, 5.676], [9.223, 7.143, 1.821], [1.281, 4.8, 9.789]], "C": [[1.411, 3.138, 3.131], [9.583, 8.465, 2.635], [3.033, 0.148, 8.479], [1.358, 8.516, 7.505], [3.098, 5.374, 3.285], [6.099, 4.132, 8.337], [0.134, 7.998, 6.928], [9.62, 6.29, 4.878], [8.399, 1.263, 4.411], [6.423, 2.246, 0.223], [8.859, 8.509, 7.707], [3.928, 0.05, 6.035], [5.479, 9.069, 2.373], [7.911, 2.327, 7.011], [0.227, 0.873, 8.277], [9.945, 0.737, 3.88], [9.175, 9.511, 1.841], [4.937, 0.128, 0.149], [7.103, 7.29, 5.94], [1.397, 5.203, 1.259], [7.629, 7.129, 1.373], [8.329, 5.103, 7.229], [5.142, 2.693, 3.738], [7.972, 4.392, 0.582], [9.672, 3.661, 5.273], [5.465, 0.146, 1.432], [8.499, 7.819, 0.314], [0.416, 5.669, 3.758], [3.556, 7.166, 1.203], [3.787, 3.953, 6.845], [6.737, 9.946, 6.266], [8.597, 2.004, 1.813], [0.194, 3.567, 9.629], [3.979, 3.019, 4.23], [5.307, 1.643, 7.845], [9.03, 5.861, 8.488], [2.699, 7.825, 7.307], [1.956, 5.76, 5.862], [6.199, 2.335, 3.035], [3.275, 7.781, 10.004], [1.829, 5.591, 8.515], [8.276, 0.269, 9.747], [8.595, 9.249, 0.58], [1.907, 2.072, 5.529], [4.438, 6.533, 5.525], [5.896, 5.348, 7.522]]}}, "structure_relaxed_by_dft": {"cubic_cell_side_angstrom": 10.033, "positions_angstrom": {"B": [[6.507, 7.732, 2.315], [4.306, 6.03, 4.032], [3.244, 9.25, 7.204], [7.616, 8.607, 6.613], [5.333, 9.409, 5.733], [6.86, 7.347, 4.14], [8.375, 7.301, 4.86], [4.953, 3.212, 7.786], [3.036, 6.835, 6.147], [7.732, 2.069, 3.154], [9.226, 4.99, 5.891], [9.096, 4.634, 9.456], [7.831, 1.524, 0.517], [0.462, 2.586, 6.038], [7.59, 3.755, 7.559], [0.002, 9.04, 4.041], [2.864, 3.823, 3.473], [2.485, 7.143, 8.709], [2.718, 5.879, 1.787], [7.11, 5.991, 6.835], [0.417, 6.208, 7.923], [7.897, 5.715, 1.171], [1.465, 9.906, 8.123], [0.302, 5.923, 2.122], [1.076, 1.857, 4.088], [9.101, 3.416, 1.439], [6.796, 3.71, 9.776], [0.695, 3.852, 1.945], [0.398, 4.06, 3.942], [0.268, 2.248, 8.849], [3.706, 9.354, 9.658], [9.006, 9.854, 8.479], [5.562, 7.676, 5.386], [6.705, 1.281, 7.104], [4.697, 7.719, 2.137], [4.02, 0.89, 7.561], [0.561, 6.482, 6.103], [1.886, 5.545, 4.272], [8.622, 7.327, 8.896], [4.721, 5.323, 6.565], [9.953, 7.933, 5.284], [5.535, 1.379, 9.393], [8.666, 2.342, 5.574], [5.587, 6.694, 3.279], [7.264, 0.099, 4.765], [2.53, 4.973, 7.149], [9.395, 0.832, 2.45], [6.335, 9.046, 3.716], [9.476, 1.815, 7.166], [3.251, 3.061, 5.631], [6.064, 1.632, 1.656], [2.831, 0.965, 5.754], [9.217, 7.142, 1.753], [1.292, 4.833, 9.702]], "C": [[1.469, 3.126, 3.188], [9.55, 8.452, 2.638], [3.001, 0.172, 8.463], [1.343, 8.43, 7.619], [3.109, 5.36, 3.268], [6.123, 4.138, 8.364], [0.123, 7.89, 7.004], [9.576, 6.247, 4.849], [8.391, 1.256, 4.419], [6.452, 2.258, 0.233], [8.835, 8.444, 7.717], [3.93, 0.068, 6.047], [5.479, 9.076, 2.369], [7.899, 2.309, 7.028], [0.176, 0.825, 8.219], [9.955, 0.732, 3.898], [9.113, 9.507, 1.879], [4.9, 0.167, 0.176], [7.077, 7.266, 5.888], [1.396, 5.151, 1.201], [7.586, 7.12, 1.364], [8.401, 5.106, 7.2], [5.178, 2.755, 3.755], [8.085, 4.367, 0.604], [9.646, 3.643, 5.216], [5.473, 0.168, 1.445], [8.501, 7.797, 0.313], [0.375, 5.63, 3.696], [3.531, 7.177, 1.178], [3.784, 3.97, 6.876], [6.731, 9.953, 6.278], [8.616, 1.988, 1.822], [0.283, 3.589, 9.35], [4.022, 3.039, 4.293], [5.296, 1.649, 7.864], [9.034, 5.864, 8.49], [2.736, 7.849, 7.258], [1.929, 5.762, 5.825], [6.229, 2.391, 3.048], [3.203, 7.84, 9.993], [1.817, 5.651, 8.457], [8.258, 0.241, 9.754], [8.549, 9.242, 0.597], [1.9, 2.095, 5.564], [4.413, 6.555, 5.529], [5.923, 5.372, 7.5]]}}, "run_times": ["melt and quenches on learned NEPs in LAMMPS, and an anneal on PET-MAD-S 1.6, 6 runs (100 atoms): 2,690 to 4,385 s each on 4 vCPUs (AMD EPYC, Intel Xeon).", "r²SCAN+rVV10 relaxation in VASP, 6 runs (100 atoms): 387 to 1,608 s each on 16 vCPUs (AMD EPYC, Intel Xeon).", "r²SCAN response to a field in VASP, 2 runs (100 atoms): 1,135 to 1,596 s each on 16 vCPUs (AMD EPYC).", "r²SCAN+rVV10 force constants in VASP, 2 runs (100 atoms): 269 to 776 s each on 16 vCPUs (AMD EPYC, Intel Xeon).", "r²SCAN+rVV10 elastic constants in VASP, 6 runs (100 atoms): 573 to 1,009 s each on 16 vCPUs (AMD EPYC, Intel Xeon).", "HSE06 levels in VASP, 4 runs (100 atoms): 57 to 96 s each on 16 vCPUs (AMD EPYC).", "r²SCAN optical spectrum in VASP, 4 runs (100 atoms): 208 to 473 s each on 16 vCPUs (AMD EPYC, Intel Xeon).", "r²SCAN response to a field in VASP, with no result, 2 runs: 30 to 3,480 s each on 16 vCPUs (AMD EPYC, Intel Xeon)."]}